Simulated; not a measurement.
{"formula": "BaAlPbH", "space_group": "P3m1", "property": "refractive index and optical absorption", "method": {"name": "r²SCAN+rVV10 by independent particles, moved to HSE06's gap, without excitons, local fields, phonons or spin–orbit coupling", "program": "dft", "known_error": "In our test on PbTe, whose gap spin–orbit coupling nearly closes, this method falsely made it a solar cell of 28% efficiency."}, "notes": ["If p, d or f levels of Pb form a band edge, spin–orbit coupling mixes them, which can shrink the spread between polarisations.", "The onsets share the error of HSE06's gap. In our tests on 56 compounds of Tl, Pb or Bi, HSE06 without spin–orbit coupling missed the measured gap by 0.5 eV on average, and was usually too wide.", "The remaining notes are on the crystal's structure and ground state.", "The ground state's two gaps alone don't show whether spin–orbit coupling has inverted the bands.", "Without spin–orbit coupling, the gap in r²SCAN+rVV10 of a compound of Pb, Bi or Po can be far wider than the real one, as it is in PbTe and Bi₂Te₃.", "With spin–orbit coupling a gap in r²SCAN+rVV10 is usually too narrow, unless the bands are inverted, so it needn't be nearer the real one than the gap without."], "caution": "Some of these results are doubtful; see the notes after them.", "structure": {"cell": {"a": 4.639, "c": 5.322}, "sites": [["Ba", "1a", 0, 0, 0], ["Al", "1b", "1/3", "2/3", 0.4257], ["Pb", "1c", "2/3", "1/3", 0.5536], ["H", "1b", "1/3", "2/3", 0.1036]], "relaxed_in": "r²SCAN+rVV10", "starting_structure": "a calculated one, made by putting other elements into a structure from the Materials Project or the Crystallography Open Database and relaxing it with the learned potential PET-OMat"}, "values": {"refractive_index_at_long_wavelengths": 3.85, "electronic_permittivity": 14.8, "refractive_index_at_589_nm": 4.99, "refractive_index_at_589_nm_by_polarisation": {"across c": 5.34, "along c": 4.21}, "birefringence_at_long_wavelengths": 0.799, "birefringence_at_589_nm": 1.136, "abbe_number": null, "onset_of_direct_absorption_at_1_per_μm_eV": 0.88, "onset_above_band_gap_eV": 0.05, "onset_of_direct_absorption_at_10_per_μm_eV": 1.55, "direct_absorption_at_589_nm_per_μm": 29, "efficiency_of_an_ideal_solar_cell_0.5_μm_thick_by_direct_absorption_percent": 25.4}, "ground_state": {"method": "r²SCAN+rVV10", "program": "dft", "energy_above_hull_meV_per_atom": 0, "magnetic_order": "none"}, "notes_on_the_results": {"notes": ["Spin–orbit coupling takes much of HSE06's gap, so this spectrum, which lacks it, may be far from the real one.", "Every transition is moved up by 0.14 eV, which makes the least direct gap 0.82 eV, as in HSE06. That is also its band gap.", "The transition across r²SCAN+rVV10's least direct gap, at A, is allowed: its Kane energy 2|p|²/m is 12.36 eV, as a mean over polarisations (19 across c and 0.00 along c). That is summed over the 2 transitions within about 0.03 eV of the lowest.", "Some polarisation reaches 1 per μm at 0.85 eV, and at 1.48 eV all of them do, a spread of 0.63 eV. By axis, it is first reached at 0.85 eV across c and 1.48 eV along c.", "Up to 8 eV, the mean ε₂, smoothed by 0.1 eV, has a peak of 23 at 2.4 eV.", "Light of 589 nm lies above the direct gap, so the index there is the real part of a complex one, which we haven't tested and which can change fast with the wavelength. The mean index doesn't rise from 656 nm to 486, where it is 4.69 and 4.22, so it has no Abbe number.", "Sunlight (AM1.5G) offers 53.1 mA/cm² above the band gap of 0.82 eV, of which a film 500 nm thick on a mirror, with no reflection at its front, absorbs 51.1. With only the radiative loss of a perfect absorber with that gap, a film's efficiency would be 25.4%.", "Spin–orbit coupling, which is left out, narrows the least direct gap by 0.39 eV, and may move the onsets by as much. A solar cell's efficiency could be far from this one.", "Spin–orbit coupling may invert these bands, which would make this spectrum's edge false."]}, "run_times": {"this_property": ["HSE06 single point (4 atoms, 144 k-points): 7 s on 16 vCPUs (Intel Xeon).", "r²SCAN+rVV10 single point with independent-particle optics (4 atoms, 448 k-points, 38 bands, k·p interpolation between the k-points): 12 s on 4 vCPUs (AMD EPYC).", "r²SCAN+rVV10 single point with independent-particle optics (4 atoms, 448 k-points, 1 k-point for the optics, 12 empty bands): 17 s on 4 vCPUs (AMD EPYC).", "Together these used 3.8 vCPU-minutes."]}}